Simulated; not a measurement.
{"material": "C2/c Pd₅B₂(11-1) on P6₃/mmc TaS₂(0001)", "family": "joints between two conductors", "design": {"substrate": "TaS2", "film": "Pd5B2", "fit": 1}, "method": "One abrupt interface between two stoichiometric slabs in vacuum, at 0 K, with the film strained to the substrate. Indices are on the axes of each space group's standard setting. Each crystal was relaxed beforehand in r²SCAN+rVV10 in VASP. The learned potential PET-MAD ranked its faces and endings, and with D3 chose the arrangement, and but for magnetic metals and some other magnets set the film's thinning and inner displacements and each slab's far face, which DFT holds as they are. r²SCAN+rVV10 in our DFT code (PAW, 480 eV, dipole correction) relaxed up to 6 Å on each side of the interface, and the same atoms of each slab alone, for up to three pairs of endings. The values are those of the pair with the highest work of separation less the cost of its two cuts, which is the potential's less what the bare slabs gain in DFT.", "check_against_measurements": {"summary": "The works were compared with published values for 30 pairs. The 6 pairs of solid elements, whose values rest on estimated surface energies, were 0.27 J/m² off (root mean square), but the 24 of a metal on a carbide, nitride or boride, mostly measured as liquid drops and then raised by 28% (the median by which the solid metals' calculated surface energies exceed their liquids' measured surface tensions), were 1.3 J/m² too high on average, and their differences hardly beat predicting none (1.15 against 1.26 J/m²). The work functions of 41 faces, nearly all of elements, were 0.31 eV off, and 0.11 eV too low on average. Works between other compounds, and the distance, are unchecked. About a fifth of the library was added after this comparison: most of its magnets, ordered alloys and semimetals, every crystal of over 24 atoms, and those with Pr, Nd or a noble gas.", "properties": {"work of separation": {"bar": "missed, with an error in a change of 1.18 J/m², against a bar of 0.45 and 1.44 for predicting no change", "least_change_taken_as_resolved": "1.45 J/m²"}, "contact potential": {"bar": "missed, with an error in a change of 0.41 eV, against a bar of 0.30 and 0.82 for predicting no change", "least_change_taken_as_resolved": "0.45 eV"}}}, "warnings": ["Nothing tests how far the two crystals would react in time, or whether this interface could be grown. Other faces, endings or oxygen contents can give very different values."], "caution": "Some of these results are doubtful; see the notes after them.", "substrate": {"formula": "TaS2", "space_group": "P6_3/mmc", "lattice_lengths_A": [3.322, 3.322, 12.152], "face": "(0001)", "cells_in_the_ending": 1, "outer_planes_before_relaxing": "S, Ta at 1.6 Å", "on_the_relaxed_bare_face": "each element's outermost atom lies at a depth of 0.0 Å for S and 1.6 Å for Ta", "bare_work_function_eV": 6.13}, "film": {"formula": "Pd5B2", "space_group": "C2/c", "lattice_lengths_A": [12.818, 4.963, 5.477], "face": "(11-1)", "cells_in_the_ending": 1, "outer_planes_before_relaxing": "Pd, Pd₂B at 0.5 Å, PdB at 0.9 Å, Pd₂ at 1.5 Å", "on_the_relaxed_bare_face": "each element's outermost atom lies at a depth of 0.0 Å for Pd and 0.6 Å for B", "note": "The lattice lengths are the unstrained crystal's, and the bare levels the strained film's.", "bare_work_function_eV": 4.89}, "fit": "2 cells of Pd₅B₂(11-1) on 10 of TaS₂(0001), with [1-10] along [11-20], in 95.6 Å² and 172 atoms; the film is strained by +3.2% and −3.5% in the plane and +0.4% along its normal", "values": {"work_of_separation_J_per_m2": 1.42, "shortest_distance_across_A": 2.29, "contact_potential_eV": -1.23}, "standard_errors": {}, "definitions": {"work_of_separation_J_per_m2": "The energy to part the interface into two relaxed slabs, with the film still strained.", "shortest_distance_across_A": "The shortest distance between an atom of the substrate and one of the film.", "contact_potential_eV": "The film's work function less the substrate's, on the bare faces that join."}, "search": ["the learned potential PET-MAD, with D3's dispersion, relaxed 32 placings, and has a work of separation of 1.50 J/m² for this one", "TaS₂ ends, before relaxing and in one cell of its face, in S, Ta at 1.6 Å", "Pd₅B₂ ends, before relaxing and in one cell of its face, in Pd, Pd₂B at 0.5 Å, PdB at 0.9 Å, Pd₂ at 1.5 Å"], "other_endings": [], "bonding": "shortest distance across 2.29 Å (Pd–S, the film's atom first); contacts within 1.17 times their covalent radii and 0.7 Å of both atoms' shortest: Pd–S 9.4 per nm² at 2.29–2.56 Å", "structure": {"cell_A": [[-6.644, 0.0, 0.0], [-1.661, -14.384, 0.0], [0.0, 0.0, 38.4]], "symbols": "S Ta S S Ta S S Ta S S Ta S S Ta S S Ta S S Ta S S Ta S S Ta S S Ta S S Ta S S Ta S S Ta S S Ta S S Ta S S Ta S S Ta S S Ta S S Ta S S Ta S Pd Pd Pd B Pd B Pd Pd B Pd B Pd Pd Pd Pd Pd Pd B Pd B Pd Pd B Pd B Pd Pd Pd Pd Pd Pd B Pd B Pd Pd B Pd B Pd Pd Pd Pd Pd Pd B Pd B Pd Pd B Pd B Pd Pd Pd Pd Pd Pd B Pd B Pd Pd B Pd B Pd Pd Pd Pd Pd Pd B Pd B Pd Pd B Pd B Pd Pd Pd Pd Pd Pd B Pd B Pd Pd B Pd B Pd Pd Pd Pd Pd Pd B Pd B Pd Pd B Pd B Pd Pd Pd", "substrate_atoms": 60, "positions_from_the_learned_potential_A": [[-6.65, -9.58, 6.91], [-6.65, -11.5, 8.47], [-6.65, -9.58, 10.01], [-5.03, -10.5, 13.02], [-6.71, -11.51, 14.51], [-5.02, -10.6, 16.07], [-3.33, -9.58, 6.91], [-3.32, -11.5, 8.47], [-3.32, -9.58, 10.01], [-1.7, -10.52, 13.0], [-3.35, -11.52, 14.52], [-1.71, -10.62, 16.16], [-4.99, -6.71, 6.91], [-4.99, -8.62, 8.47], [-4.98, -6.7, 10.01], [-3.35, -7.7, 13.04], [-5.02, -8.6, 14.6], [-3.29, -7.59, 16.11], [-6.65, -3.83, 6.91], [-6.65, -5.75, 8.47], [-6.65, -3.82, 10.01], [-5.02, -4.82, 12.93], [-6.66, -5.74, 14.53], [-4.99, -4.7, 16.03], [-1.67, -6.71, 6.91], [-1.66, -8.62, 8.47], [-1.66, -6.7, 10.01], [-6.68, -7.69, 13.04], [-1.68, -8.66, 14.61], [-6.71, -7.61, 16.13], [-3.33, -3.83, 6.91], [-3.32, -5.75, 8.47], [-3.32, -3.82, 10.01], [-1.68, -4.83, 12.93], [-3.36, -5.72, 14.49], [-1.7, -4.71, 16.0], [-4.99, -0.95, 6.91], [-4.99, -2.87, 8.47], [-4.98, -0.95, 10.01], [-3.36, -1.88, 12.83], [-4.99, -2.85, 14.39], [-3.35, -1.91, 15.96], [-1.67, -0.95, 6.91], [-1.66, -2.87, 8.47], [-1.66, -0.95, 10.01], [-6.67, -1.9, 12.84], [-1.72, -2.84, 14.36], [-6.68, -1.89, 15.86], [-4.99, -12.46, 6.91], [-4.99, -14.38, 8.47], [-4.98, -12.46, 10.01], [-3.38, -13.36, 12.88], [-3.34, -0.0, 14.42], [-3.35, -13.47, 15.99], [-1.67, -12.46, 6.91], [-1.66, -14.38, 8.47], [-1.66, -12.46, 10.01], [-6.67, -13.36, 12.91], [-1.72, -14.35, 14.37], [-6.69, -13.48, 15.99], [-2.38, -0.02, 31.49], [-5.0, -4.91, 31.3], [-4.11, -2.12, 31.12], [-1.95, -2.19, 30.96], [-2.34, -4.32, 30.93], [-7.06, -5.2, 30.68], [-6.73, -3.0, 30.41], [-0.04, -0.26, 30.15], [-3.74, -5.39, 29.65], [-5.92, -13.82, 29.54], [-5.14, -1.56, 29.4], [-2.31, -1.43, 29.1], [-3.51, -12.84, 28.93], [-4.31, -3.48, 28.7], [-1.64, -4.16, 28.11], [-6.58, -1.98, 27.8], [-7.73, -13.29, 27.57], [-5.04, -13.35, 27.5], [-4.19, -1.06, 27.21], [-2.19, -2.27, 27.17], [-1.75, -0.11, 26.66], [-5.96, -4.46, 26.46], [-5.51, -2.34, 25.97], [-3.54, -3.52, 25.95], [-1.87, -12.85, 25.65], [-5.81, -12.84, 25.61], [-1.12, -2.6, 25.4], [-6.07, -0.44, 25.08], [-3.43, -1.12, 24.48], [-3.4, -13.34, 24.16], [-5.35, -3.1, 23.95], [-2.64, -3.09, 23.91], [-3.47, -5.22, 23.61], [-5.65, -13.6, 23.59], [-1.04, -4.28, 23.14], [-1.11, -1.43, 22.89], [-2.33, -13.64, 22.37], [-5.31, -0.48, 22.36], [-6.14, -2.61, 22.07], [-3.43, -2.66, 22.01], [-4.57, -13.95, 21.75], [-5.37, -4.59, 21.41], [-2.75, -5.29, 20.83], [-1.05, -3.11, 20.66], [-0.5, -0.09, 20.41], [-4.35, -0.04, 20.16], [-5.25, -2.14, 20.07], [-3.3, -3.37, 19.92], [-2.81, -1.32, 19.45], [-4.3, -12.98, 19.12], [-6.63, -3.53, 18.94], [-4.72, -4.36, 18.47], [-2.41, -13.67, 18.56], [-6.97, -13.8, 18.35], [-2.0, -3.86, 18.24], [-0.42, -1.57, 18.09], [-6.54, -7.21, 31.49], [-2.51, -12.1, 31.3], [-1.62, -9.31, 31.12], [-6.11, -9.38, 30.96], [-6.49, -11.52, 30.93], [-4.57, -12.39, 30.68], [-4.24, -10.19, 30.41], [-4.19, -7.45, 30.15], [-7.9, -12.59, 29.65], [-1.77, -6.63, 29.54], [-2.65, -8.75, 29.4], [-6.46, -8.62, 29.1], [-6.01, -5.65, 28.93], [-1.82, -10.67, 28.7], [-5.8, -11.35, 28.11], [-4.08, -9.17, 27.8], [-3.58, -6.1, 27.57], [-0.89, -6.15, 27.5], [-1.69, -8.25, 27.21], [-6.34, -9.46, 27.17], [-5.9, -7.3, 26.66], [-3.47, -11.66, 26.46], [-3.02, -9.54, 25.97], [-7.69, -10.71, 25.95], [-4.37, -5.66, 25.65], [-1.66, -5.65, 25.61], [-5.27, -9.79, 25.4], [-3.58, -7.63, 25.08], [-7.58, -8.31, 24.48], [-5.89, -6.15, 24.16], [-2.86, -10.29, 23.95], [-6.79, -10.28, 23.91], [-7.63, -12.42, 23.61], [-1.49, -6.4, 23.59], [-5.18, -11.49, 23.16], [-5.26, -8.63, 22.92], [-4.82, -6.48, 22.39], [-2.84, -7.67, 22.35], [-3.6, -9.75, 22.06], [-7.63, -9.83, 22.01], [-7.08, -6.77, 21.8], [-2.86, -11.76, 21.39], [-6.84, -12.48, 20.82], [-5.2, -10.3, 20.72], [-4.72, -7.35, 20.46], [-1.85, -7.17, 20.21], [-2.86, -9.28, 19.98], [-7.36, -10.57, 19.96], [-7.0, -8.52, 19.51], [-6.91, -5.72, 19.25], [-4.04, -10.89, 19.12], [-2.07, -11.51, 18.56], [-5.01, -6.4, 18.72], [-2.86, -6.69, 18.44], [-5.95, -10.91, 18.25], [-5.01, -8.23, 17.75]], "relaxed_positions_A": [[-6.65, -9.58, 6.91], [-6.65, -11.5, 8.47], [-6.65, -9.58, 10.01], [-5.02, -10.52, 13.02], [-6.76, -11.47, 14.49], [-5.02, -10.59, 16.02], [-3.33, -9.58, 6.91], [-3.32, -11.5, 8.47], [-3.32, -9.58, 10.01], [-1.71, -10.51, 12.95], [-3.31, -11.51, 14.49], [-1.72, -10.58, 16.15], [-4.99, -6.71, 6.91], [-4.99, -8.62, 8.47], [-4.98, -6.7, 10.01], [-3.34, -7.69, 13.03], [-5.06, -8.57, 14.55], [-3.29, -7.6, 16.09], [-6.65, -3.83, 6.91], [-6.65, -5.75, 8.47], [-6.65, -3.82, 10.01], [-5.03, -4.81, 12.93], [-6.63, -5.77, 14.52], [-5.01, -4.72, 16.07], [-1.67, -6.71, 6.91], [-1.66, -8.62, 8.47], [-1.66, -6.7, 10.01], [-6.69, -7.68, 12.99], [-1.66, -8.66, 14.57], [-6.73, -7.62, 16.12], [-3.33, -3.83, 6.91], [-3.32, -5.75, 8.47], [-3.32, -3.82, 10.01], [-1.67, -4.83, 12.97], [-3.4, -5.71, 14.49], [-1.68, -4.74, 16.0], [-4.99, -0.95, 6.91], [-4.99, -2.87, 8.47], [-4.98, -0.95, 10.01], [-3.38, -1.89, 12.84], [-4.95, -2.87, 14.43], [-3.37, -1.9, 16.04], [-1.67, -0.95, 6.91], [-1.66, -2.87, 8.47], [-1.66, -0.95, 10.01], [-6.67, -1.92, 12.91], [-1.77, -2.83, 14.4], [-6.68, -1.9, 15.89], [-4.99, -12.46, 6.91], [-4.99, -14.38, 8.47], [-4.98, -12.46, 10.01], [-3.4, -13.37, 12.89], [-3.34, -0.04, 14.44], [-3.4, -13.44, 16.03], [-1.67, -12.46, 6.91], [-1.66, -14.38, 8.47], [-1.66, -12.46, 10.01], [-6.67, -13.39, 12.95], [-1.76, -14.32, 14.4], [-6.69, -13.47, 15.99], [-2.38, -0.04, 31.52], [-5.0, -4.93, 31.33], [-4.11, -2.14, 31.15], [-1.95, -2.21, 30.99], [-2.34, -4.35, 30.96], [-7.06, -5.22, 30.71], [-6.73, -3.02, 30.45], [-0.04, -0.28, 30.18], [-3.75, -5.42, 29.68], [-5.92, -13.84, 29.57], [-5.14, -1.58, 29.43], [-2.31, -1.45, 29.13], [-3.52, -12.87, 28.96], [-4.31, -3.5, 28.73], [-1.65, -4.18, 28.14], [-6.58, -2.0, 27.83], [-7.73, -13.31, 27.6], [-5.04, -13.37, 27.53], [-4.19, -1.08, 27.24], [-2.19, -2.29, 27.2], [-1.75, -0.13, 26.69], [-5.96, -4.49, 26.49], [-5.51, -2.37, 26.0], [-3.54, -3.54, 25.98], [-1.88, -12.87, 25.68], [-5.81, -12.86, 25.65], [-1.12, -2.62, 25.43], [-6.07, -0.46, 25.11], [-3.43, -1.14, 24.51], [-3.4, -13.36, 24.2], [-5.36, -3.12, 23.98], [-2.64, -3.11, 23.94], [-3.47, -5.25, 23.64], [-5.65, -13.62, 23.62], [-1.04, -4.29, 23.15], [-1.1, -1.45, 22.9], [-2.33, -13.68, 22.41], [-5.3, -0.51, 22.39], [-6.14, -2.64, 22.1], [-3.42, -2.67, 22.04], [-4.57, -13.95, 21.76], [-5.37, -4.63, 21.45], [-2.75, -5.27, 20.86], [-1.03, -3.1, 20.64], [-0.48, -0.13, 20.45], [-4.4, -0.07, 20.27], [-5.21, -2.18, 20.1], [-3.28, -3.36, 19.94], [-2.81, -1.28, 19.5], [-4.21, -12.93, 19.1], [-6.61, -3.5, 18.9], [-4.71, -4.41, 18.52], [-2.24, -13.46, 18.74], [-6.86, -13.82, 18.4], [-2.06, -3.81, 18.2], [-0.37, -1.62, 18.13], [-6.54, -7.24, 31.52], [-2.51, -12.13, 31.33], [-1.62, -9.33, 31.15], [-6.11, -9.4, 30.99], [-6.49, -11.54, 30.96], [-4.57, -12.41, 30.71], [-4.24, -10.21, 30.45], [-4.19, -7.48, 30.18], [-7.9, -12.61, 29.68], [-1.77, -6.65, 29.57], [-2.65, -8.77, 29.43], [-6.47, -8.65, 29.13], [-6.01, -5.67, 28.96], [-1.82, -10.7, 28.73], [-5.8, -11.37, 28.14], [-4.09, -9.2, 27.83], [-3.58, -6.12, 27.6], [-0.89, -6.18, 27.53], [-1.7, -8.27, 27.24], [-6.34, -9.48, 27.2], [-5.9, -7.33, 26.69], [-3.47, -11.68, 26.49], [-3.02, -9.56, 26.0], [-7.69, -10.73, 25.98], [-4.37, -5.68, 25.68], [-1.66, -5.67, 25.65], [-5.27, -9.81, 25.43], [-3.58, -7.65, 25.11], [-7.58, -8.33, 24.51], [-5.89, -6.17, 24.2], [-2.86, -10.31, 23.98], [-6.79, -10.3, 23.94], [-7.63, -12.44, 23.64], [-1.49, -6.42, 23.62], [-5.19, -11.51, 23.17], [-5.25, -8.66, 22.93], [-4.82, -6.5, 22.42], [-2.84, -7.68, 22.39], [-3.55, -9.77, 22.09], [-7.61, -9.83, 22.03], [-7.08, -6.78, 21.81], [-2.86, -11.78, 21.39], [-6.83, -12.47, 20.86], [-5.17, -10.31, 20.72], [-4.7, -7.34, 20.48], [-1.91, -7.18, 20.23], [-2.82, -9.25, 20.03], [-7.26, -10.52, 19.99], [-6.99, -8.48, 19.51], [-7.0, -5.66, 19.28], [-3.97, -10.84, 19.12], [-1.95, -11.41, 18.56], [-5.12, -6.43, 18.74], [-2.85, -6.69, 18.44], [-5.85, -10.81, 18.22], [-5.01, -8.19, 17.72]], "largest_force_eV_per_A": 0.048}, "notes_on_the_results": {"warnings": ["The crystals have begun to react or mix, and the values include that. These atoms have lost at least half of their shortest bonds to their own crystal, and are bonded to the other: 1 Pd of Pd₅B₂ (from B to S)."]}, "run_times": ["structure search with the learned potential PET-MAD and D3 (172 atoms): 364 s on 16 vCPUs (AMD EPYC).", "r²SCAN+rVV10 relaxation of a slab in our DFT code, 3 runs (60 to 172 atoms): 93 to 2,120 s each on 16 vCPUs (Intel Xeon).", "r²SCAN+rVV10 single point of a slab in our DFT code, 3 runs (60 to 172 atoms): 50 to 925 s each on 16 vCPUs (Intel Xeon)."]}